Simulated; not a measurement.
{"formula": "BaFeH2P3O11", "space_group": "P1", "property": "Bader charges", "method": {"name": "r²SCAN+U (U = 2.5 eV on Fe), with Bader's analysis of the density", "program": "our DFT code", "known_error": "In our tests on over 100 crystals, our DFT code's and VASP's mean charges of an element differed by 0.01 e in the median, and by about 0.3 e at most, in perchlorates, where our DFT code's match a calculation with all the electrons."}, "notes": ["Sites are numbered by element in the order of the structure's list, and are given only where an element's atoms differ by 0.05 e or more.", "A Bader charge is not an oxidation state: in a salt it's usually smaller, and in an alloy it also counts how the atoms share the space.", "Our own script averages the atoms' charges, and gives any maximum of the density on a bond between two like atoms of a non-metal or metalloid to those atoms.", "The remaining notes are on the crystal's structure and ground state.", "In our tests on oxides, the gap in r²SCAN with a U missed measured ones by 0.5 eV on average, and was about as often too wide as too narrow.", "r²SCAN+U can choose the wrong magnetic order, or give one to a crystal that really has none."], "values": {"mean_charges_e": {"Ba": 1.73, "Fe": 2.07, "H": 0.67, "P": 3.88, "O": -1.53}, "charges_of_unlike_sites_e": {"O1": -1.52, "O2": -1.52, "O3": -1.46, "O4": -1.56, "O5": -1.56, "O6": -1.51, "O7": -1.47, "O8": -1.53, "O9": -1.51, "O10": -1.52, "O11": -1.51, "O12": -1.52, "O13": -1.6, "O14": -1.54, "O15": -1.51, "O16": -1.53, "O17": -1.52, "O18": -1.6, "O19": -1.53, "O20": -1.51, "O21": -1.52, "O22": -1.51}, "mean_basin_volumes_Å3": {"Ba": 24.5, "Fe": 7.5, "H": 1.3, "P": 2.8, "O": 15.4}}, "structure": {"cell": {"a": 6.89, "b": 7.667, "c": 8.702, "alpha": 106.69, "beta": 101.46, "gamma": 96.43}, "sites": [["Ba", "1a", 0.0057, 0.0063, -0.0015], ["Ba", "1a", 0.3317, 0.6556, 0.3201], ["Fe", "1a", 0.1644, 0.3294, 0.658], ["Fe", "1a", 0.6706, 0.3324, 0.165], ["H", "1a", 0.0146, 0.8863, 0.4987], ["H", "1a", 0.323, 0.7731, 0.8212], ["H", "1a", 0.6551, 0.8409, 0.6615], ["H", "1a", 0.6663, 0.8251, 0.147], ["P", "1a", 0.376, 0.1834, 0.359], ["P", "1a", 0.4513, 0.0313, 0.7866], ["P", "1a", 0.569, 0.5723, 0.9302], ["P", "1a", 0.7637, 0.0817, 0.3884], ["P", "1a", 0.8847, 0.634, 0.5392], ["P", "1a", 0.9602, 0.4771, 0.9617], ["O", "1a", 0.0016, 0.5008, 0.5979], ["O", "1a", 0.0416, 0.3256, 0.8515], ["O", "1a", 0.0416, 0.7593, 0.484], ["O", "1a", 0.0831, 0.6675, 0.0149], ["O", "1a", 0.2519, 0.9932, 0.3043], ["O", "1a", 0.2937, 0.3343, 0.4693], ["O", "1a", 0.2971, 0.9009, 0.8382], ["O", "1a", 0.3334, 0.1608, 0.725], ["O", "1a", 0.3902, 0.5553, 0.7919], ["O", "1a", 0.4056, 0.2404, 0.2068], ["O", "1a", 0.5195, 0.9013, 0.6428], ["O", "1a", 0.5176, 0.4898, 0.0596], ["O", "1a", 0.5997, 0.1865, 0.4642], ["O", "1a", 0.6273, 0.1275, 0.9349], ["O", "1a", 0.6668, 0.7787, 0.0155], ["O", "1a", 0.6665, 0.8792, 0.305], ["O", "1a", 0.7111, 0.5336, 0.3873], ["O", "1a", 0.7356, 0.474, 0.8558], ["O", "1a", 0.8155, 0.7639, 0.6781], ["O", "1a", 0.8174, 0.1679, 0.2604], ["O", "1a", 0.9306, 0.4216, 0.1143], ["O", "1a", 0.9449, 0.1048, 0.528]], "relaxed_in": "r²SCAN+U (U = 2.5 eV on Fe)", "starting_structure": "a calculated one from the Materials Project"}, "ground_state": {"method": "r²SCAN+U", "program": "our DFT code", "energy_above_hull_meV_per_atom": 0, "magnetic_order": "ferrimagnetic"}, "notes_on_the_results": {"notes": ["The remaining notes are on the crystal's structure and ground state.", "Its opposed Fe moments are equal, as in an antiferromagnet, and it counts as ferrimagnetic only because no symmetry relates their sites."]}, "run_times": {"this_property": ["Our DFT code, r²SCAN+U single point with Bader charges (36 atoms, 112 k-points, spin-polarised): 7.1 min on 16 vCPUs (Intel Xeon)."]}}